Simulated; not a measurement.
{"material": "amorphous Nb₀.₇B₀.₃O₂.₂ on GaN", "family": "amorphous insulators on GaN and silicon carbide", "design": {"channel": "GaN", "host": "Nb", "guest": "B", "share": 0.3, "nitrogen": 0}, "what": "one periodic stack of amorphous Nb₀.₇B₀.₃O₂.₂ and GaN(0001), with two interfaces", "formula": "Ga120Nb24B10H18N120O84", "method": "Quenched from the melt with the learned potential PET-MAD, and partly relaxed in r²SCAN with the channel's inner planes held. The barriers use this stack's line-up, HSE06 edges for the channel, and dielectric-dependent PBE0 edges for the vibrating glass. The channel is two mirrored halves, whose backs are capped with hydrogen and face each other across a gap.", "check_against_measurements": {"summary": "Barriers for holes were compared with 18 photoemission values from three groups, mostly of simple oxides on GaN. A change of insulator within one group's values was 0.63 eV off, against 1.03 eV for predicting no change, but among the metal oxides alone it was hardly better than predicting no change. Barriers for electrons failed the same check (1.6 eV off, no better than no change), and oxynitrides, the interface's own dipole and the other properties are unchecked.", "properties": {"barrier for holes": {"bar": "missed, with an error in a change of 0.63 eV, where 0.5 was allowed and predicting no change gives 1.03", "least_change_taken_as_resolved": "0.65 eV"}}, "failed": {"barrier for electrons": "an error in a change of 1.63 eV, against a bar of 0.50 and 1.60 for predicting no change"}}, "known_limit": "Against 12 measured cases on GaN and SiC, ten of this method's conduction edges were within about 0.8 eV, as often high as low. MgO's was about 3 eV too low, and that of an oxide of Al and Ti 1.5 eV too high. So a change in the barrier for electrons between insulators was no better than predicting none.", "caveats": ["By our own rule, a cell is partly crystallised if its cations' strongest Bragg peak is over half a perfect crystal's. Glassy ones have 0.15 to 0.4 of it, and some lie between.", "The hybrid's gaps of these glasses can miss those of real films by about 2 eV either way. Silica's is 9.9 eV against a measured 8.9 (Afanas'ev and Stesmans, 2000), and MgO's barriers on GaN are 2.3 eV for holes and 0.1 for electrons, against a measured 1.2 and 2.8 (Supardan and colleagues, 2019)."], "quench_ps": 13.8, "partly_crystallised": false, "strongest_bragg_peak_of_the_cations": 0.199, "barriers_ev": {"electrons": 0.559, "holes": 1.737}, "r2scan_gap_at_one_k_point_ev": 2.343, "largest_force_left_ev_angstrom": 0.068, "structure_from_learned_potential": {"lattice_angstrom": [[9.567, 5.524, 0.0], [-9.567, 5.524, 0.0], [0.0, 0.0, 47.946]], "sites_fractional": [["Ga", 0.9984, 0.4999, 0.588], ["Ga", 0.1712, 0.8367, 0.5858], ["Ga", 0.9956, 0.9998, 0.5863], ["Ga", 0.1603, 0.3279, 0.5867], ["Ga", 0.3302, 0.6644, 0.5853], ["Ga", 0.3289, 0.1664, 0.5837], ["Ga", 0.4899, 0.4897, 0.5861], ["Ga", 0.6642, 0.8318, 0.5786], ["Ga", 0.4977, 0.0026, 0.5835], ["Ga", 0.6646, 0.3338, 0.5827], ["Ga", 0.8283, 0.6554, 0.5887], ["Ga", 0.8215, 0.1615, 0.585], ["N", 0.1646, 0.6645, 0.5725], ["N", 0.332, 0.0003, 0.5704], ["N", 0.1597, 0.1645, 0.5712], ["N", 0.3266, 0.4956, 0.5724], ["N", 0.4963, 0.8317, 0.5716], ["N", 0.4964, 0.3306, 0.5704], ["N", 0.662, 0.661, 0.5741], ["N", 0.8284, 0.9989, 0.5704], ["N", 0.6632, 0.167, 0.5699], ["N", 0.8361, 0.5005, 0.5713], ["N", 0.9956, 0.829, 0.575], ["N", 0.9932, 0.3302, 0.5736], ["Ga", 0.1656, 0.6657, 0.5317], ["Ga", 0.3329, 0.0001, 0.5306], ["Ga", 0.1657, 0.1669, 0.5311], ["Ga", 0.332, 0.4987, 0.5316], ["Ga", 0.4979, 0.8331, 0.5303], ["Ga", 0.4994, 0.3324, 0.5305], ["Ga", 0.6665, 0.6637, 0.5313], ["Ga", 0.8346, 0.0018, 0.5301], ["Ga", 0.6668, 0.1671, 0.5303], ["Ga", 0.835, 0.5005, 0.5313], ["Ga", 0.9994, 0.8325, 0.5326], ["Ga", 0.9994, 0.3338, 0.5322], ["N", 0.0, 0.5, 0.5177], ["N", 0.1667, 0.8333, 0.5177], ["N", 0.0, 0.0, 0.5177], ["N", 0.1667, 0.3333, 0.5177], ["N", 0.3333, 0.6667, 0.5177], ["N", 0.3333, 0.1667, 0.5177], ["N", 0.5, 0.5, 0.5177], ["N", 0.6667, 0.8333, 0.5177], ["N", 0.5, 0.0, 0.5177], ["N", 0.6667, 0.3333, 0.5177], ["N", 0.8333, 0.6667, 0.5177], ["N", 0.8333, 0.1667, 0.5177], ["Ga", 0.0, 0.5, 0.4769], ["Ga", 0.1667, 0.8333, 0.4769], ["Ga", 0.0, 0.0, 0.4769], ["Ga", 0.1667, 0.3333, 0.4769], ["Ga", 0.3333, 0.6667, 0.4769], ["Ga", 0.3333, 0.1667, 0.4769], ["Ga", 0.5, 0.5, 0.4769], ["Ga", 0.6667, 0.8333, 0.4769], ["Ga", 0.5, 0.0, 0.4769], ["Ga", 0.6667, 0.3333, 0.4769], ["Ga", 0.8333, 0.6667, 0.4769], ["Ga", 0.8333, 0.1667, 0.4769], ["N", 0.1667, 0.6667, 0.4635], ["N", 0.3333, 1.0, 0.4635], ["N", 0.1667, 0.1667, 0.4635], ["N", 0.3333, 0.5, 0.4635], ["N", 0.5, 0.8333, 0.4635], ["N", 0.5, 0.3333, 0.4635], ["N", 0.6667, 0.6667, 0.4635], ["N", 0.8333, 1.0, 0.4635], ["N", 0.6667, 0.1667, 0.4635], ["N", 0.8333, 0.5, 0.4635], ["N", 0.0, 0.8333, 0.4635], ["N", 1.0, 0.3333, 0.4635], ["Ga", 0.1667, 0.6667, 0.4227], ["Ga", 0.3333, 1.0, 0.4227], ["Ga", 0.1667, 0.1667, 0.4227], ["Ga", 0.3333, 0.5, 0.4227], ["Ga", 0.5, 0.8333, 0.4227], ["Ga", 0.5, 0.3333, 0.4227], ["Ga", 0.6667, 0.6667, 0.4227], ["Ga", 0.8333, 1.0, 0.4227], ["Ga", 0.6667, 0.1667, 0.4227], ["Ga", 0.8333, 0.5, 0.4227], ["Ga", 0.0, 0.8333, 0.4227], ["Ga", 1.0, 0.3333, 0.4227], ["N", 0.0, 0.5, 0.4093], ["N", 0.1667, 0.8333, 0.4093], ["N", 0.0, 0.0, 0.4093], ["N", 0.1667, 0.3333, 0.4093], ["N", 0.3333, 0.6667, 0.4093], ["N", 0.3333, 0.1667, 0.4093], ["N", 0.5, 0.5, 0.4093], ["N", 0.6667, 0.8333, 0.4093], ["N", 0.5, 0.0, 0.4093], ["N", 0.6667, 0.3333, 0.4093], ["N", 0.8333, 0.6667, 0.4093], ["N", 0.8333, 0.1667, 0.4093], ["Ga", 0.0, 0.5, 0.3685], ["Ga", 0.1667, 0.8333, 0.3685], ["Ga", 0.0, 0.0, 0.3685], ["Ga", 0.1667, 0.3333, 0.3685], ["Ga", 0.3333, 0.6667, 0.3685], ["Ga", 0.3333, 0.1667, 0.3685], ["Ga", 0.5, 0.5, 0.3685], ["Ga", 0.6667, 0.8333, 0.3685], ["Ga", 0.5, 0.0, 0.3685], ["Ga", 0.6667, 0.3333, 0.3685], ["Ga", 0.8333, 0.6667, 0.3685], ["Ga", 0.8333, 0.1667, 0.3685], ["N", 0.1667, 0.6667, 0.3552], ["N", 0.3333, 1.0, 0.3552], ["N", 0.1667, 0.1667, 0.3552], ["N", 0.3333, 0.5, 0.3552], ["N", 0.5, 0.8333, 0.3552], ["N", 0.5, 0.3333, 0.3552], ["N", 0.6667, 0.6667, 0.3552], ["N", 0.8333, 1.0, 0.3552], ["N", 0.6667, 0.1667, 0.3552], ["N", 0.8333, 0.5, 0.3552], ["N", 0.0, 0.8333, 0.3552], ["N", 1.0, 0.3333, 0.3552], ["H", 0.3333, 1.0, 0.3339], ["H", 0.1667, 0.1667, 0.3339], ["H", 0.3333, 0.5, 0.3339], ["H", 0.5, 0.8333, 0.3339], ["H", 0.6667, 0.6667, 0.3339], ["H", 0.6667, 0.1667, 0.3339], ["H", 0.8333, 0.5, 0.3339], ["H", 0.0, 0.8333, 0.3339], ["H", 1.0, 0.3333, 0.3339], ["Ga", 0.0032, 0.509, 0.9997], ["Ga", 0.1731, 0.8407, 0.0026], ["Ga", 0.0035, 0.0058, 0.0008], ["Ga", 0.1695, 0.3358, 0.0002], ["Ga", 0.335, 0.6695, 0.0011], ["Ga", 0.3383, 0.1733, 0.9977], ["Ga", 0.5028, 0.5039, 0.9997], ["Ga", 0.6719, 0.8393, 0.0005], ["Ga", 0.5098, 0.0009, 0.9992], ["Ga", 0.6712, 0.3381, 0.0004], ["Ga", 0.8406, 0.676, 0.0005], ["Ga", 0.8343, 0.1724, 0.0003], ["N", 0.1696, 0.6709, 0.0143], ["N", 0.3443, 0.0091, 0.0119], ["N", 0.172, 0.1703, 0.0134], ["N", 0.3352, 0.502, 0.0133], ["N", 0.5027, 0.8328, 0.0142], ["N", 0.5036, 0.3376, 0.0128], ["N", 0.6697, 0.6704, 0.0127], ["N", 0.8359, 0.0066, 0.0139], ["N", 0.6692, 0.1705, 0.0138], ["N", 0.8365, 0.5073, 0.0137], ["N", 0.0061, 0.8419, 0.0148], ["N", 0.0041, 0.3409, 0.0128], ["Ga", 0.1668, 0.6665, 0.0545], ["Ga", 0.336, 0.0026, 0.0534], ["Ga", 0.1678, 0.167, 0.0539], ["Ga", 0.3336, 0.5001, 0.054], ["Ga", 0.5004, 0.8333, 0.0543], ["Ga", 0.5003, 0.3335, 0.0536], ["Ga", 0.6669, 0.667, 0.0538], ["Ga", 0.8336, 0.001, 0.0543], ["Ga", 0.6669, 0.1669, 0.0541], ["Ga", 0.8338, 0.5009, 0.0541], ["Ga", 0.0005, 0.8344, 0.0547], ["Ga", 0.0007, 0.3346, 0.0538], ["N", 0.0, 0.5, 0.0675], ["N", 0.1667, 0.8333, 0.0675], ["N", 0.0, 0.0, 0.0675], ["N", 0.1667, 0.3333, 0.0675], ["N", 0.3333, 0.6667, 0.0675], ["N", 0.3333, 0.1667, 0.0675], ["N", 0.5, 0.5, 0.0675], ["N", 0.6667, 0.8333, 0.0675], ["N", 0.5, 0.0, 0.0675], ["N", 0.6667, 0.3333, 0.0675], ["N", 0.8333, 0.6667, 0.0675], ["N", 0.8333, 0.1667, 0.0675], ["Ga", 0.0, 0.5, 0.1083], ["Ga", 0.1667, 0.8333, 0.1083], ["Ga", 0.0, 0.0, 0.1083], ["Ga", 0.1667, 0.3333, 0.1083], ["Ga", 0.3333, 0.6667, 0.1083], ["Ga", 0.3333, 0.1667, 0.1083], ["Ga", 0.5, 0.5, 0.1083], ["Ga", 0.6667, 0.8333, 0.1083], ["Ga", 0.5, 0.0, 0.1083], ["Ga", 0.6667, 0.3333, 0.1083], ["Ga", 0.8333, 0.6667, 0.1083], ["Ga", 0.8333, 0.1667, 0.1083], ["N", 0.1667, 0.6667, 0.1217], ["N", 0.3333, 1.0, 0.1217], ["N", 0.1667, 0.1667, 0.1217], ["N", 0.3333, 0.5, 0.1217], ["N", 0.5, 0.8333, 0.1217], ["N", 0.5, 0.3333, 0.1217], ["N", 0.6667, 0.6667, 0.1217], ["N", 0.8333, 1.0, 0.1217], ["N", 0.6667, 0.1667, 0.1217], ["N", 0.8333, 0.5, 0.1217], ["N", 0.0, 0.8333, 0.1217], ["N", 1.0, 0.3333, 0.1217], ["Ga", 0.1667, 0.6667, 0.1625], ["Ga", 0.3333, 1.0, 0.1625], ["Ga", 0.1667, 0.1667, 0.1625], ["Ga", 0.3333, 0.5, 0.1625], ["Ga", 0.5, 0.8333, 0.1625], ["Ga", 0.5, 0.3333, 0.1625], ["Ga", 0.6667, 0.6667, 0.1625], ["Ga", 0.8333, 1.0, 0.1625], ["Ga", 0.6667, 0.1667, 0.1625], ["Ga", 0.8333, 0.5, 0.1625], ["Ga", 0.0, 0.8333, 0.1625], ["Ga", 1.0, 0.3333, 0.1625], ["N", 0.0, 0.5, 0.1759], ["N", 0.1667, 0.8333, 0.1759], ["N", 0.0, 0.0, 0.1759], ["N", 0.1667, 0.3333, 0.1759], ["N", 0.3333, 0.6667, 0.1759], ["N", 0.3333, 0.1667, 0.1759], ["N", 0.5, 0.5, 0.1759], ["N", 0.6667, 0.8333, 0.1759], ["N", 0.5, 0.0, 0.1759], ["N", 0.6667, 0.3333, 0.1759], ["N", 0.8333, 0.6667, 0.1759], ["N", 0.8333, 0.1667, 0.1759], ["Ga", 0.0, 0.5, 0.2167], ["Ga", 0.1667, 0.8333, 0.2167], ["Ga", 0.0, 0.0, 0.2167], ["Ga", 0.1667, 0.3333, 0.2167], ["Ga", 0.3333, 0.6667, 0.2167], ["Ga", 0.3333, 0.1667, 0.2167], ["Ga", 0.5, 0.5, 0.2167], ["Ga", 0.6667, 0.8333, 0.2167], ["Ga", 0.5, 0.0, 0.2167], ["Ga", 0.6667, 0.3333, 0.2167], ["Ga", 0.8333, 0.6667, 0.2167], ["Ga", 0.8333, 0.1667, 0.2167], ["N", 0.1667, 0.6667, 0.23], ["N", 0.3333, 1.0, 0.23], ["N", 0.1667, 0.1667, 0.23], ["N", 0.3333, 0.5, 0.23], ["N", 0.5, 0.8333, 0.23], ["N", 0.5, 0.3333, 0.23], ["N", 0.6667, 0.6667, 0.23], ["N", 0.8333, 1.0, 0.23], ["N", 0.6667, 0.1667, 0.23], ["N", 0.8333, 0.5, 0.23], ["N", 0.0, 0.8333, 0.23], ["N", 1.0, 0.3333, 0.23], ["H", 0.3333, 1.0, 0.2513], ["H", 0.1667, 0.1667, 0.2513], ["H", 0.3333, 0.5, 0.2513], ["H", 0.5, 0.8333, 0.2513], ["H", 0.6667, 0.6667, 0.2513], ["H", 0.6667, 0.1667, 0.2513], ["H", 0.8333, 0.5, 0.2513], ["H", 0.0, 0.8333, 0.2513], ["H", 1.0, 0.3333, 0.2513], ["O", 0.4465, 0.4139, 0.6207], ["O", 0.694, 0.0663, 0.7047], ["O", 0.2896, 0.0076, 0.6593], ["Nb", 0.4708, 0.5774, 0.8075], ["O", 0.0529, 0.1651, 0.8111], ["Nb", 0.1085, 0.1686, 0.874], ["O", 0.4787, 0.4911, 0.9612], ["O", 0.3522, 0.3707, 0.7971], ["B", 0.7709, 0.5911, 0.9052], ["O", 0.2023, 0.0331, 0.7101], ["O", 0.9945, 0.5396, 0.9614], ["O", 0.4618, 0.9815, 0.88], ["Nb", 0.8663, 0.8596, 0.9356], ["O", 0.5574, 0.9812, 0.9635], ["B", 0.3072, 0.1311, 0.6453], ["O", 0.4, 0.488, 0.6634], ["B", 0.4923, 0.0908, 0.8632], ["O", 0.6552, 0.364, 0.8344], ["Nb", 0.5392, 0.39, 0.8674], ["O", 0.8086, 0.1911, 0.8207], ["Nb", 0.0838, 0.0501, 0.7363], ["O", 0.6449, 0.836, 0.7365], ["O", 0.0509, 0.2009, 0.7287], ["O", 0.1281, 0.7756, 0.7291], ["O", 0.3299, 0.8275, 0.6649], ["O", 0.9773, 0.9978, 0.86], ["O", 0.2597, 0.2327, 0.8491], ["Nb", 0.2237, 0.1906, 0.8076], ["O", 0.0148, 0.5222, 0.6269], ["O", 0.1776, 0.6953, 0.9165], ["O", 0.3063, 0.4969, 0.9202], ["O", 0.288, 0.8405, 0.7757], ["O", 0.8131, 0.93, 0.8098], ["O", 0.8568, 0.2063, 0.9619], ["Nb", 0.9897, 0.1615, 0.6462], ["Nb", 0.6878, 0.2602, 0.8098], ["Nb", 0.3526, 0.3547, 0.9375], ["O", 0.41, 0.9504, 0.7142], ["O", 0.6846, 0.8542, 0.9612], ["O", 0.35, 0.8329, 0.831], ["B", 0.4014, 0.3841, 0.647], ["O", 0.9814, 0.0207, 0.9631], ["O", 0.7955, 0.5953, 0.6254], ["O", 0.8832, 0.0234, 0.9168], ["O", 0.9989, 0.2369, 0.862], ["O", 0.9634, 0.8498, 0.7393], ["Nb", 0.484, 0.8453, 0.8582], ["Nb", 0.3892, 0.9743, 0.8039], ["O", 0.0171, 0.8527, 0.9199], ["B", 0.9349, 0.1681, 0.7452], ["O", 0.9135, 0.2622, 0.6691], ["Nb", 0.0084, 0.5446, 0.6661], ["O", 0.636, 0.1589, 0.6595], ["O", 0.4986, 0.489, 0.8413], ["B", 0.9917, 0.742, 0.7367], ["B", 0.5886, 0.8923, 0.9504], ["O", 0.8833, 0.2526, 0.7487], ["O", 0.2702, 0.0379, 0.8136], ["Nb", 0.8188, 0.355, 0.9347], ["O", 0.184, 0.5463, 0.6728], ["O", 0.705, 0.3125, 0.7221], ["Nb", 0.3381, 0.6733, 0.9244], ["Nb", 0.858, 0.064, 0.8385], ["O", 0.3262, 0.6714, 0.963], ["Nb", 0.2391, 0.8891, 0.6978], ["O", 0.364, 0.7088, 0.7289], ["Nb", 0.3658, 0.6381, 0.6602], ["O", 0.1341, 0.3054, 0.625], ["O", 0.1702, 0.8376, 0.9644], ["O", 0.8849, 0.0358, 0.757], ["O", 0.5307, 0.1453, 0.7866], ["O", 0.5274, 0.8292, 0.9257], ["O", 0.789, 0.3925, 0.7811], ["O", 0.9401, 0.4475, 0.7023], ["O", 0.7147, 0.5221, 0.8807], ["O", 0.6944, 0.3384, 0.9628], ["B", 0.6469, 0.1106, 0.6335], ["O", 0.0759, 0.5273, 0.755], ["O", 0.3411, 0.2087, 0.9595], ["O", 0.1877, 0.1099, 0.7674], ["O", 0.8925, 0.6091, 0.7414], ["O", 0.7443, 0.6933, 0.9137], ["O", 0.8577, 0.555, 0.9197], ["O", 0.5817, 0.9281, 0.785], ["O", 0.1596, 0.2089, 0.9126], ["O", 0.3918, 0.7036, 0.8816], ["O", 0.3763, 0.665, 0.6228], ["O", 0.5115, 0.7248, 0.8301], ["O", 0.6942, 0.9608, 0.8583], ["O", 0.6796, 0.3432, 0.6203], ["Nb", 0.5491, 0.8835, 0.7118], ["Nb", 0.706, 0.8803, 0.7762], ["O", 0.4525, 0.378, 0.9029], ["O", 0.9801, 0.3299, 0.9191], ["O", 0.5406, 0.0852, 0.8362], ["O", 0.6213, 0.6755, 0.7835], ["O", 0.2313, 0.8339, 0.621], ["Nb", 0.2552, 0.6672, 0.76], ["B", 0.2907, 0.8915, 0.6449], ["B", 0.7541, 0.4628, 0.6349], ["O", 0.0708, 0.727, 0.6761], ["O", 0.5231, 0.0249, 0.621], ["O", 0.7761, 0.1334, 0.6232], ["O", 0.1659, 0.3154, 0.9612], ["O", 0.7073, 0.2664, 0.9078], ["O", 0.5321, 0.7797, 0.6801], ["Nb", 0.0483, 0.7114, 0.9397], ["O", 0.3291, 0.5972, 0.7867], ["O", 0.0522, 0.1094, 0.6741], ["O", 0.7957, 0.4455, 0.6621], ["O", 0.8765, 0.7295, 0.9635], ["Nb", 0.7632, 0.2559, 0.688], ["Nb", 0.9962, 0.1947, 0.9382], ["Nb", 0.8665, 0.4217, 0.7442], ["O", 0.362, 0.2554, 0.6591], ["O", 0.942, 0.0087, 0.6217], ["O", 0.4662, 0.1932, 0.8697], ["O", 0.2671, 0.109, 0.6188]]}, "structure_after_r2scan": {"lattice_angstrom": [[9.567, 5.524, 0.0], [-9.567, 5.524, 0.0], [0.0, 0.0, 47.946]], "sites_fractional": [["Ga", 0.0003, 0.5006, 0.5878], ["Ga", 0.1746, 0.8367, 0.5864], ["Ga", 0.9964, 0.9986, 0.5865], ["Ga", 0.161, 0.3264, 0.5872], ["Ga", 0.3328, 0.6643, 0.5857], ["Ga", 0.3302, 0.1654, 0.5834], ["Ga", 0.4923, 0.4904, 0.5864], ["Ga", 0.6656, 0.8317, 0.5791], ["Ga", 0.4997, 0.0026, 0.5839], ["Ga", 0.6661, 0.3341, 0.5826], ["Ga", 0.8304, 0.6557, 0.5886], ["Ga", 0.824, 0.1622, 0.5851], ["N", 0.1675, 0.6652, 0.5727], ["N", 0.3342, 0.0003, 0.5705], ["N", 0.1605, 0.1634, 0.5714], ["N", 0.328, 0.4948, 0.5729], ["N", 0.4978, 0.8317, 0.5717], ["N", 0.4975, 0.3311, 0.5706], ["N", 0.664, 0.6614, 0.574], ["N", 0.8303, 0.9989, 0.5707], ["N", 0.665, 0.1671, 0.5701], ["N", 0.8377, 0.5006, 0.5711], ["N", 0.9985, 0.8289, 0.5752], ["N", 0.9954, 0.3307, 0.5737], ["Ga", 0.1661, 0.666, 0.5319], ["Ga", 0.3332, 0.0, 0.5306], ["Ga", 0.1656, 0.1668, 0.5312], ["Ga", 0.332, 0.4985, 0.5318], ["Ga", 0.4981, 0.8332, 0.5305], ["Ga", 0.4995, 0.3326, 0.5306], ["Ga", 0.6667, 0.6638, 0.5313], ["Ga", 0.8347, 0.0017, 0.5303], ["Ga", 0.6668, 0.167, 0.5303], ["Ga", 0.8352, 0.5006, 0.5312], ["Ga", 0.9999, 0.8325, 0.5327], ["Ga", 0.9997, 0.3339, 0.5322], ["N", 0.0, 0.5, 0.5177], ["N", 0.1667, 0.8333, 0.5177], ["N", 0.0, 0.0, 0.5177], ["N", 0.1667, 0.3333, 0.5177], ["N", 0.3333, 0.6667, 0.5177], ["N", 0.3333, 0.1667, 0.5177], ["N", 0.5, 0.5, 0.5177], ["N", 0.6667, 0.8333, 0.5177], ["N", 0.5, 0.0, 0.5177], ["N", 0.6667, 0.3333, 0.5177], ["N", 0.8333, 0.6667, 0.5177], ["N", 0.8333, 0.1667, 0.5177], ["Ga", 0.0, 0.5, 0.4769], ["Ga", 0.1667, 0.8333, 0.4769], ["Ga", 0.0, 0.0, 0.4769], ["Ga", 0.1667, 0.3333, 0.4769], ["Ga", 0.3333, 0.6667, 0.4769], ["Ga", 0.3333, 0.1667, 0.4769], ["Ga", 0.5, 0.5, 0.4769], ["Ga", 0.6667, 0.8333, 0.4769], ["Ga", 0.5, 0.0, 0.4769], ["Ga", 0.6667, 0.3333, 0.4769], ["Ga", 0.8333, 0.6667, 0.4769], ["Ga", 0.8333, 0.1667, 0.4769], ["N", 0.1667, 0.6667, 0.4635], ["N", 0.3333, 1.0, 0.4635], ["N", 0.1667, 0.1667, 0.4635], ["N", 0.3333, 0.5, 0.4635], ["N", 0.5, 0.8333, 0.4635], ["N", 0.5, 0.3333, 0.4635], ["N", 0.6667, 0.6667, 0.4635], ["N", 0.8333, 1.0, 0.4635], ["N", 0.6667, 0.1667, 0.4635], ["N", 0.8333, 0.5, 0.4635], ["N", 0.0, 0.8333, 0.4635], ["N", 1.0, 0.3333, 0.4635], ["Ga", 0.1667, 0.6667, 0.4227], ["Ga", 0.3333, 1.0, 0.4227], ["Ga", 0.1667, 0.1667, 0.4227], ["Ga", 0.3333, 0.5, 0.4227], ["Ga", 0.5, 0.8333, 0.4227], ["Ga", 0.5, 0.3333, 0.4227], ["Ga", 0.6667, 0.6667, 0.4227], ["Ga", 0.8333, 1.0, 0.4227], ["Ga", 0.6667, 0.1667, 0.4227], ["Ga", 0.8333, 0.5, 0.4227], ["Ga", 0.0, 0.8333, 0.4227], ["Ga", 1.0, 0.3333, 0.4227], ["N", 0.0, 0.5, 0.4093], ["N", 0.1667, 0.8333, 0.4093], ["N", 0.0, 0.0, 0.4093], ["N", 0.1667, 0.3333, 0.4093], ["N", 0.3333, 0.6667, 0.4093], ["N", 0.3333, 0.1667, 0.4093], ["N", 0.5, 0.5, 0.4093], ["N", 0.6667, 0.8333, 0.4093], ["N", 0.5, 0.0, 0.4093], ["N", 0.6667, 0.3333, 0.4093], ["N", 0.8333, 0.6667, 0.4093], ["N", 0.8333, 0.1667, 0.4093], ["Ga", 0.0, 0.5, 0.3685], ["Ga", 0.1667, 0.8333, 0.3685], ["Ga", 0.0, 0.0, 0.3685], ["Ga", 0.1667, 0.3333, 0.3685], ["Ga", 0.3333, 0.6667, 0.3685], ["Ga", 0.3333, 0.1667, 0.3685], ["Ga", 0.5, 0.5, 0.3685], ["Ga", 0.6667, 0.8333, 0.3685], ["Ga", 0.5, 0.0, 0.3685], ["Ga", 0.6667, 0.3333, 0.3685], ["Ga", 0.8333, 0.6667, 0.3685], ["Ga", 0.8333, 0.1667, 0.3685], ["N", 0.1667, 0.6667, 0.3552], ["N", 0.3333, 1.0, 0.3552], ["N", 0.1667, 0.1667, 0.3552], ["N", 0.3333, 0.5, 0.3552], ["N", 0.5, 0.8333, 0.3552], ["N", 0.5, 0.3333, 0.3552], ["N", 0.6667, 0.6667, 0.3552], ["N", 0.8333, 1.0, 0.3552], ["N", 0.6667, 0.1667, 0.3552], ["N", 0.8333, 0.5, 0.3552], ["N", 0.0, 0.8333, 0.3552], ["N", 1.0, 0.3333, 0.3552], ["H", 0.3333, 1.0, 0.3339], ["H", 0.1667, 0.1667, 0.3339], ["H", 0.3333, 0.5, 0.3339], ["H", 0.5, 0.8333, 0.3339], ["H", 0.6667, 0.6667, 0.3339], ["H", 0.6667, 0.1667, 0.3339], ["H", 0.8333, 0.5, 0.3339], ["H", 0.0, 0.8333, 0.3339], ["H", 1.0, 0.3333, 0.3339], ["Ga", 0.0011, 0.5062, 0.9995], ["Ga", 0.1705, 0.8377, 0.0022], ["Ga", 0.001, 0.0025, 0.0004], ["Ga", 0.1669, 0.3324, 0.9996], ["Ga", 0.3329, 0.6671, 0.0006], ["Ga", 0.3362, 0.1705, 0.9975], ["Ga", 0.5001, 0.5004, 0.9991], ["Ga", 0.6694, 0.8362, 0.0006], ["Ga", 0.5083, 0.998, 0.999], ["Ga", 0.6696, 0.3352, 0.0003], ["Ga", 0.8383, 0.6728, 0.0007], ["Ga", 0.833, 0.1696, 0.0005], ["N", 0.1678, 0.6686, 0.014], ["N", 0.3422, 0.0061, 0.0115], ["N", 0.1697, 0.1675, 0.0131], ["N", 0.3329, 0.4992, 0.0128], ["N", 0.5006, 0.83, 0.0142], ["N", 0.5018, 0.3351, 0.0125], ["N", 0.6671, 0.6671, 0.0125], ["N", 0.8342, 0.0037, 0.0139], ["N", 0.6676, 0.1677, 0.0137], ["N", 0.8349, 0.5046, 0.0136], ["N", 0.0041, 0.8393, 0.0145], ["N", 0.0028, 0.3386, 0.0126], ["Ga", 0.1666, 0.6663, 0.0544], ["Ga", 0.3357, 0.0021, 0.0533], ["Ga", 0.1674, 0.1667, 0.0537], ["Ga", 0.3332, 0.4998, 0.0537], ["Ga", 0.5, 0.833, 0.0543], ["Ga", 0.5, 0.3334, 0.0535], ["Ga", 0.6664, 0.6664, 0.0537], ["Ga", 0.8334, 0.0006, 0.0543], ["Ga", 0.6666, 0.1665, 0.0541], ["Ga", 0.8336, 0.5006, 0.0541], ["Ga", 0.0003, 0.8343, 0.0546], ["Ga", 0.0007, 0.3344, 0.0537], ["N", 0.0, 0.5, 0.0675], ["N", 0.1667, 0.8333, 0.0675], ["N", 0.0, 0.0, 0.0675], ["N", 0.1667, 0.3333, 0.0675], ["N", 0.3333, 0.6667, 0.0675], ["N", 0.3333, 0.1667, 0.0675], ["N", 0.5, 0.5, 0.0675], ["N", 0.6667, 0.8333, 0.0675], ["N", 0.5, 0.0, 0.0675], ["N", 0.6667, 0.3333, 0.0675], ["N", 0.8333, 0.6667, 0.0675], ["N", 0.8333, 0.1667, 0.0675], ["Ga", 0.0, 0.5, 0.1083], ["Ga", 0.1667, 0.8333, 0.1083], ["Ga", 0.0, 0.0, 0.1083], ["Ga", 0.1667, 0.3333, 0.1083], ["Ga", 0.3333, 0.6667, 0.1083], ["Ga", 0.3333, 0.1667, 0.1083], ["Ga", 0.5, 0.5, 0.1083], ["Ga", 0.6667, 0.8333, 0.1083], ["Ga", 0.5, 0.0, 0.1083], ["Ga", 0.6667, 0.3333, 0.1083], ["Ga", 0.8333, 0.6667, 0.1083], ["Ga", 0.8333, 0.1667, 0.1083], ["N", 0.1667, 0.6667, 0.1217], ["N", 0.3333, 1.0, 0.1217], ["N", 0.1667, 0.1667, 0.1217], ["N", 0.3333, 0.5, 0.1217], ["N", 0.5, 0.8333, 0.1217], ["N", 0.5, 0.3333, 0.1217], ["N", 0.6667, 0.6667, 0.1217], ["N", 0.8333, 1.0, 0.1217], ["N", 0.6667, 0.1667, 0.1217], ["N", 0.8333, 0.5, 0.1217], ["N", 0.0, 0.8333, 0.1217], ["N", 1.0, 0.3333, 0.1217], ["Ga", 0.1667, 0.6667, 0.1625], ["Ga", 0.3333, 1.0, 0.1625], ["Ga", 0.1667, 0.1667, 0.1625], ["Ga", 0.3333, 0.5, 0.1625], ["Ga", 0.5, 0.8333, 0.1625], ["Ga", 0.5, 0.3333, 0.1625], ["Ga", 0.6667, 0.6667, 0.1625], ["Ga", 0.8333, 1.0, 0.1625], ["Ga", 0.6667, 0.1667, 0.1625], ["Ga", 0.8333, 0.5, 0.1625], ["Ga", 0.0, 0.8333, 0.1625], ["Ga", 1.0, 0.3333, 0.1625], ["N", 0.0, 0.5, 0.1759], ["N", 0.1667, 0.8333, 0.1759], ["N", 0.0, 0.0, 0.1759], ["N", 0.1667, 0.3333, 0.1759], ["N", 0.3333, 0.6667, 0.1759], ["N", 0.3333, 0.1667, 0.1759], ["N", 0.5, 0.5, 0.1759], ["N", 0.6667, 0.8333, 0.1759], ["N", 0.5, 0.0, 0.1759], ["N", 0.6667, 0.3333, 0.1759], ["N", 0.8333, 0.6667, 0.1759], ["N", 0.8333, 0.1667, 0.1759], ["Ga", 0.0, 0.5, 0.2167], ["Ga", 0.1667, 0.8333, 0.2167], ["Ga", 0.0, 0.0, 0.2167], ["Ga", 0.1667, 0.3333, 0.2167], ["Ga", 0.3333, 0.6667, 0.2167], ["Ga", 0.3333, 0.1667, 0.2167], ["Ga", 0.5, 0.5, 0.2167], ["Ga", 0.6667, 0.8333, 0.2167], ["Ga", 0.5, 0.0, 0.2167], ["Ga", 0.6667, 0.3333, 0.2167], ["Ga", 0.8333, 0.6667, 0.2167], ["Ga", 0.8333, 0.1667, 0.2167], ["N", 0.1667, 0.6667, 0.23], ["N", 0.3333, 1.0, 0.23], ["N", 0.1667, 0.1667, 0.23], ["N", 0.3333, 0.5, 0.23], ["N", 0.5, 0.8333, 0.23], ["N", 0.5, 0.3333, 0.23], ["N", 0.6667, 0.6667, 0.23], ["N", 0.8333, 1.0, 0.23], ["N", 0.6667, 0.1667, 0.23], ["N", 0.8333, 0.5, 0.23], ["N", 0.0, 0.8333, 0.23], ["N", 1.0, 0.3333, 0.23], ["H", 0.3333, 1.0, 0.2513], ["H", 0.1667, 0.1667, 0.2513], ["H", 0.3333, 0.5, 0.2513], ["H", 0.5, 0.8333, 0.2513], ["H", 0.6667, 0.6667, 0.2513], ["H", 0.6667, 0.1667, 0.2513], ["H", 0.8333, 0.5, 0.2513], ["H", 0.0, 0.8333, 0.2513], ["H", 1.0, 0.3333, 0.2513], ["O", 0.467, 0.4334, 0.6222], ["O", 0.7042, 0.0742, 0.7047], ["O", 0.312, 0.0211, 0.6589], ["Nb", 0.4821, 0.5761, 0.8044], ["O", 0.069, 0.1667, 0.8116], ["Nb", 0.1268, 0.1745, 0.8723], ["O", 0.47, 0.4807, 0.9605], ["O", 0.3617, 0.3688, 0.7943], ["B", 0.7564, 0.5738, 0.9057], ["O", 0.2168, 0.0421, 0.7086], ["O", 0.9889, 0.5316, 0.9612], ["O", 0.4745, 0.976, 0.8783], ["Nb", 0.8561, 0.8459, 0.9354], ["O", 0.5509, 0.9734, 0.9632], ["B", 0.3255, 0.1435, 0.6455], ["O", 0.4062, 0.4945, 0.6648], ["B", 0.5034, 0.0868, 0.8619], ["O", 0.6538, 0.3598, 0.8336], ["Nb", 0.5202, 0.3744, 0.8657], ["O", 0.8217, 0.1959, 0.8213], ["Nb", 0.0891, 0.0564, 0.7327], ["O", 0.6364, 0.8397, 0.7369], ["O", 0.0562, 0.2087, 0.7278], ["O", 0.1402, 0.7849, 0.7289], ["O", 0.3463, 0.8386, 0.6651], ["O", 0.9923, 0.0031, 0.8598], ["O", 0.2833, 0.2379, 0.8474], ["Nb", 0.2364, 0.1888, 0.8049], ["O", 0.0187, 0.5282, 0.6264], ["O", 0.1714, 0.6874, 0.9159], ["O", 0.2973, 0.4892, 0.9202], ["O", 0.3098, 0.8403, 0.7733], ["O", 0.8278, 0.938, 0.8085], ["O", 0.8526, 0.1972, 0.962], ["Nb", 0.9931, 0.1554, 0.6468], ["Nb", 0.6981, 0.2628, 0.8099], ["Nb", 0.3414, 0.3437, 0.9373], ["O", 0.4231, 0.9628, 0.7147], ["O", 0.6773, 0.8451, 0.9614], ["O", 0.3615, 0.837, 0.8301], ["B", 0.4158, 0.3962, 0.6479], ["O", 0.9752, 0.0099, 0.9625], ["O", 0.8018, 0.5965, 0.6253], ["O", 0.8686, 0.0085, 0.9171], ["O", 0.0157, 0.2419, 0.8611], ["O", 0.9697, 0.8562, 0.7358], ["Nb", 0.4901, 0.8354, 0.8574], ["Nb", 0.407, 0.9736, 0.8018], ["O", 0.0052, 0.8385, 0.919], ["B", 0.9398, 0.1734, 0.7442], ["O", 0.919, 0.2554, 0.6703], ["Nb", 0.0188, 0.5588, 0.6654], ["O", 0.6443, 0.1619, 0.6596], ["O", 0.5079, 0.49, 0.8383], ["B", 0.0025, 0.7506, 0.7352], ["B", 0.5826, 0.8843, 0.9503], ["O", 0.8898, 0.2588, 0.7486], ["O", 0.2862, 0.0399, 0.8103], ["Nb", 0.8121, 0.344, 0.9347], ["O", 0.1908, 0.5569, 0.6711], ["O", 0.7184, 0.323, 0.7218], ["Nb", 0.3326, 0.6667, 0.9239], ["Nb", 0.8687, 0.0659, 0.8381], ["O", 0.3217, 0.6668, 0.9624], ["Nb", 0.2527, 0.8982, 0.6975], ["O", 0.3603, 0.708, 0.7221], ["Nb", 0.3771, 0.647, 0.6607], ["O", 0.1356, 0.2998, 0.6255], ["O", 0.1605, 0.8267, 0.9641], ["O", 0.8872, 0.0394, 0.7552], ["O", 0.5476, 0.1499, 0.7855], ["O", 0.5226, 0.8212, 0.9254], ["O", 0.8034, 0.4006, 0.7815], ["O", 0.9517, 0.4562, 0.7004], ["O", 0.6902, 0.4973, 0.8825], ["O", 0.6889, 0.3309, 0.9628], ["B", 0.654, 0.1127, 0.6337], ["O", 0.0853, 0.5305, 0.7535], ["O", 0.3347, 0.2, 0.959], ["O", 0.186, 0.1081, 0.7649], ["O", 0.905, 0.6178, 0.741], ["O", 0.7324, 0.6779, 0.914], ["O", 0.8497, 0.5431, 0.9191], ["O", 0.5925, 0.9333, 0.7869], ["O", 0.1491, 0.1975, 0.9119], ["O", 0.3918, 0.6957, 0.8808], ["O", 0.3835, 0.6684, 0.6233], ["O", 0.5064, 0.7153, 0.8278], ["O", 0.7028, 0.9545, 0.8568], ["O", 0.6832, 0.3435, 0.6201], ["Nb", 0.5581, 0.8938, 0.7096], ["Nb", 0.7149, 0.8863, 0.7755], ["O", 0.4251, 0.3592, 0.9003], ["O", 0.9709, 0.3169, 0.9185], ["O", 0.5533, 0.0872, 0.835], ["O", 0.6409, 0.6836, 0.7828], ["O", 0.2441, 0.8422, 0.6212], ["Nb", 0.2674, 0.6685, 0.7555], ["B", 0.3101, 0.904, 0.6446], ["B", 0.7594, 0.4634, 0.6345], ["O", 0.0842, 0.7426, 0.6756], ["O", 0.529, 0.0262, 0.6214], ["O", 0.7825, 0.1348, 0.6233], ["O", 0.1591, 0.3051, 0.9606], ["O", 0.6979, 0.2502, 0.9088], ["O", 0.5509, 0.7914, 0.6779], ["Nb", 0.0406, 0.7009, 0.9391], ["O", 0.35, 0.5999, 0.7804], ["O", 0.053, 0.1024, 0.6754], ["O", 0.8023, 0.4471, 0.6616], ["O", 0.8678, 0.7184, 0.9633], ["Nb", 0.7752, 0.2674, 0.6872], ["Nb", 0.986, 0.1809, 0.9375], ["Nb", 0.8761, 0.4296, 0.7449], ["O", 0.3793, 0.267, 0.6597], ["O", 0.9447, 0.0028, 0.6224], ["O", 0.4742, 0.1855, 0.8697], ["O", 0.2806, 0.123, 0.6194]]}, "definitions": "The barrier for holes is the channel's valence edge less the insulator's, and that for electrons is the insulator's conduction edge less the channel's. By our own rule, the glass's valence edge passes over one filled level for every 20 anions, which in oxides usually puts it 0.2 to 0.7 eV under the highest, and with nitrogen can put it further. Its conduction edge passes over up to as many empty levels that are spread over fewer than ten atoms.", "run_times": ["r²SCAN and HSE06 on the channel's crystal (4 atoms): 11 s on 16 vCPUs (Intel Xeon).", "melt, quench and vibrations of the glass with PET-MAD, 6 runs (109 atoms): 901 to 1,886 s each on 4 vCPUs (AMD EPYC, Intel Xeon).", "r²SCAN relaxation of the glass in the DFT code, 6 runs (109 atoms): 312 to 1,096 s each on 16 vCPUs (AMD EPYC, Intel Xeon).", "levels of the glass in the DFT code, once with HSE06 and twice with dielectric-dependent PBE0, 6 runs (109 atoms): 533 to 771 s each on 16 vCPUs (AMD EPYC, Intel Xeon).", "melt and quench of the insulator on the channel with PET-MAD, 10 runs (286 atoms): 765 to 1,437 s each on 16 vCPUs (AMD EPYC, Intel Xeon).", "r²SCAN relaxation of the stack in the DFT code, 10 runs (376 atoms): 682 to 1,207 s each on 16 vCPUs (Intel Xeon)."]}